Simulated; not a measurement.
{"formula": "CaCu2ZnSi", "space_group": "Imm2", "property": "optical response and colour of a metal", "method": {"name": "r²SCAN", "program": "dft", "known_error": "In our tests on 21 metals, its reflectance near 633 nm missed the measured one by 4 percentage points in the median, but by 19 to 28 in copper, TiN and AuAl₂, and in an earlier test by 38 in VN."}, "notes": ["The spectrum is that of independent particles, without local fields or spin–orbit coupling. The free electrons' damping isn't calculated, but taken as 0.1 eV. The transitions between bands are smeared by 0.1 eV, and their lifetimes, which would smooth peaks and dips, are left out.", "A reflectance is a flat surface's at normal incidence, and the colour is that of its mirror reflection in daylight. They and ε are means over polarisations. The film is free-standing and has that mean ε, and the sunlight is AM1.5G. The sphere is far smaller than the wavelength, and a value for a range is a mean over photon energy. The dip is the lowest clear local minimum from 390 to 750 nm, and its place is only rough.", "r²SCAN puts the filled d bands of Cu too high, so any transitions from them begin too low, in a true metal by some tenths of an eV.", "The lowest plasmon is taken as the first energy at which ε₁ rises through zero with an ε₂ under 2, or under 5 if that zero is sharp. The strongest peak of energy loss can lie far higher. Over 8 eV ε₁ often grazes zero, so the plasmon can be many eV wide, and another zero could have counted. Its energy hasn't been tested against measurement."], "structure": {"cell": {"a": 4.123, "b": 4.133, "c": 9.839}, "sites": [["Ca", "2a", 0, 0, 0], ["Cu", "2a", 0, 0, 0.388], ["Cu", "2b", 0, 0.5, 0.2407], ["Zn", "2b", 0, 0.5, 0.7518], ["Si", "2a", 0, 0, 0.6218]], "relaxed_in": "r²SCAN", "starting_structure": "a calculated one from the Alexandria database"}, "values": {"unscreened_plasma_energy_of_free_electrons_eV": 5.72, "least_unscreened_plasma_energy_over_polarisations_eV": 4.81, "polarisation_of_plasmon_and_onset": "along c", "lowest_plasmon_eV": 13.88, "interband_onset_eV": null, "reflectance_percent": {"450 nm": 61, "550 nm": 60, "633 nm": 57, "650 nm": 57}, "permittivity_at_633_nm": {"ε1": -3.6, "ε2": 17}, "dip_in_reflectance": {"wavelength_nm": 620, "reflectance_percent": 57}, "interband_ε2": {"0.5 eV": 24, "0.75 eV": 13, "1 eV": 17, "1.25 eV": 18, "1.5 eV": 26, "2 eV": 17, "3 eV": 9.9, "5 eV": 6.5}, "plasmonic_quality_−ε1/ε2_at_633_nm": 0.21, "colour_CIELAB": {"L*": 82, "a*": -2, "b*": -1, "C*": 3}, "sunlight_absorbed_by_an_opaque_piece_percent": 38, "daylight_through_a_10_nm_film_percent": 25, "width_of_hyperbolic_range_eV": 0.0, "absorption_of_a_small_sphere_in_water_um2_per_um3": {"400 to 700 nm": 18, "700 to 1350 nm": 5.6}, "mean_interband_ε2_from_800_to_2500_nm": 19}, "ground_state": {"method": "r²SCAN", "program": "dft", "energy_above_hull_meV_per_atom": 71, "magnetic_order": "none"}, "notes_on_the_results": {"notes": ["The free electrons' plasma energy is 5.72 eV (5.4 along a, 4.8 along b and 6.8 along c). The plasmon is given for light polarised along c, where the crystal conducts best. With the transitions between bands, the lowest plasmon lies at 13.88 eV, where that polarisation's ε₁ rises through zero and ε₂, with the free electrons' part, is 0.64.", "Up to 8 eV, the mean ε₂ of the transitions between bands has a local peak of 27 at 1.5 eV. For light polarised along c, the ε₂ of the transitions between bands is already over 1 at 0.3 eV, the lowest energy that is looked at, so no onset is given. A clear window, in which it stays under 1 just above the plasmon, is looked for only where the plasmon lies under 5 eV.", "At 633 nm, by axis, ε is −0.74 + 17i along a, 4.0 + 18i along b and −14 + 17i along c. Depending on the polarisation, it reflects 52% along a, 49% along b and 70% along c, a contrast of 22 points by the unrounded values.", "The absorption of a small sphere of it in water has no strong, clear peak between 0.5 and 5 eV, but rises to 81 μm² per μm³ by 5 eV. The sphere's plasmon needs ε₁ near −3.5 and a small ε₂.", "From 0.91 eV to 2.50 eV, ε₁ is negative for one polarisation and positive for another. But to count as hyperbolic it has to be larger in size than ε₂ in both, and no such range is 0.05 eV wide. Within that stretch it comes nearest at 1.24 eV, where ε is −0.43 + 21i along a, 9.7 + 17i along b and −12 + 20i along c."]}, "run_times": {"this_property": ["r²SCAN single point with independent-particle optics (5 atoms, 864 k-points, 65 bands, k·p interpolation between the k-points): 84 s on 4 vCPUs (AMD EPYC)."]}}